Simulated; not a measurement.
{"formula": "Mo3RhB3", "space_group": "Cmcm", "property": "vacancy", "of": {"defect": "Rh vacancy", "charge": 0}, "method": {"name": "r²SCAN supercell, relaxed in a fixed cell", "program": "dft", "known_error": "In 25 pure metals the vacancy's energy was 0.3 eV from the measured one on average and up to 1.1 eV off; no alloy or metallic compound was checked, and of magnetic compounds only two oxides, whose O vacancies were 0.3 and 0.9 eV too high."}, "notes": ["It is in a supercell of 84 atoms that repeats every 9.2 Å.", "In the compound the chemical potential of Rh is at most its element's, and wherever it is lower, the vacancy costs less by as much."], "structure": {"cell": {"a": 3.185, "b": 8.633, "c": 11.091}, "sites": [["Mo", "4c", 0, 0.0009, 0.25], ["Mo", "8f", 0, 0.2857, 0.1141], ["Rh", "4a", 0, 0, 0], ["B", "4c", 0, 0.7085, 0.25], ["B", "8f", 0, 0.4066, 0.6112]], "relaxed_in": "r²SCAN", "starting_structure": "a guess, made by putting other elements into another crystal's structure, and relaxing or resizing it with learned potentials"}, "values": {"formation_energy_with_its_atom_put_in_its_element_eV": 1.84, "the_same_with_no_atom_moved_eV": 2.2, "element_as": "fcc Rh (space group Fm-3m)", "change_of_net_moment_muB": 0.0}, "ground_state": {"method": "r²SCAN", "program": "dft", "energy_above_hull_meV_per_atom": 29, "magnetic_order": "none"}, "notes_on_the_results": {"notes": ["Relaxing moves the nearest atoms: 4 B by 0.07 Å inwards.", "A learned potential (PET-OMat) gave DFT its first guess, and found no other low minimum by pushing the atoms around this vacancy."]}, "run_times": {"this_property": ["The learned potential PET-OMat, relaxations of a supercell with a vacancy (83 atoms, 1 defect position): 55 s on 16 vCPUs (Intel Xeon).", "r²SCAN relaxation in a fixed cell, 2 runs (18 k-points, 5 steps): 39 s (84 atoms) and 1.7 min (83 atoms) on 16 vCPUs (Intel Xeon).", "r²SCAN single point, 5 runs: from 35 s (14 atoms, 960 k-points) to 3.7 min (83 atoms, 160 k-points) on 16 vCPUs, summing to 7.0 min.", "r²SCAN single point (14 atoms, 108 k-points): 22 s on 4 vCPUs (Intel Xeon).", "Together these used 2.8 vCPU-hours.", "Its runs, timed or not, include those on the perfect crystal, but not any shared ones behind its element's energy."]}}